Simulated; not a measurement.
{"material": "amorphous Si₇₄B₂₆ oxynitride with 47% N", "family": "silicate glasses and oxynitrides", "design": {"base": "Si", "second": "B", "second_percent": 26, "third": null, "third_percent": 0, "fourth": null, "fourth_percent": 0, "nitrogen": 47}, "nominal_atomic_percent": {"B": 10.34, "N": 28.31, "O": 31.92, "Si": 29.43}, "method": "The learned potential PET-MAD-S 1.6 cooled 6 melts of about 100 atoms (starting temperature 4000 to 4500 K) at 110 to 120 K/ps, with its pressure corrected to DFT's, to 45% of their starting temperature, and then to 300 K in a few ps. r²SCAN+rVV10 then relaxed each glass's atoms and volume at 0 K. Springs kept the hot anions from pairing. So fast a quench leaves more disorder than a real glass has, and the composition may really crystallise or unmix. VASP then calculated the cells in r²SCAN+rVV10 at one k-point, without spin. A cell counts as relaxed if no force is over 0.15 eV/Å. A learned potential proposes how the ions follow a strain or a field, and directions in which it slides are pinned. That can leave one cell's modulus a fifth too high. The moduli are Voigt's averages, an upper bound. Neighbours are counted within 1.32 times the cation's usual distance to its three nearest anions, and their means are over the cations. The mean bond length averages each kind of bond's median. The formation energy is from the elements' crystals and molecules, whose runs had their own cutoff and k-meshes, with no correction. The electrons' responses are plain r²SCAN's. The spectrum is of independent electrons on a finer mesh, with the empty bands raised by HSE06's shift. Tauc's line is fitted where α is 30,000 to 200,000 per cm, and no gap is given where it ends well below the cells' lowest transitions. The index is at 633 nm, from ε∞ in a finite field, with that spectrum's dispersion.", "check_against_measurements": {"summary": "Against measurements on dense films and bulk glasses of oxides and oxynitrides, this method's mean error, and its root-mean-square error in a change, were: density 1% low and 5% (45 cases); Young's modulus 18% low and 21% (29 cases); index 1% high and 3% (34 cases); dielectric constant κ 3% low and 37% (76 cases); Tauc gap 13% low and 23% (31 cases, and 1 with no value). Over amorphous materials of all sorts, they were 1% high and 2% for 50 bond lengths, and 1% high and 13% for 53 coordination numbers. No formation energy or thermal conductivity was compared.", "properties": {"density": {"bar": "met", "least_change_taken_as_resolved": "12%"}, "Young's modulus": {"bar": "missed, with an error in a change of 21% (23% among films), against a bar of 11% and 64% for predicting no change", "least_change_taken_as_resolved": "26%"}, "refractive index": {"bar": "missed, with an error in a change of 4.1% among films, against a bar of 3.5% and 19% for predicting no change", "least_change_taken_as_resolved": "7%"}, "dielectric constant κ": {"bar": "missed, with an error in a change of 37% (45% among films), against a bar of 15% and 90% for predicting no change", "least_change_taken_as_resolved": "57%"}, "Tauc gap": {"bar": "missed, with an error in a change of 23%, against a bar of 9% and 39% for predicting no change", "least_change_taken_as_resolved": "26%"}, "mean bond length": {"bar": "missed, with an error in a change of 2.7% among films, against a bar of 2% and 22% for predicting no change", "least_change_taken_as_resolved": "4%"}, "mean coordination number": {"bar": "missed, with an error in a change of 13% (15% among films), against a bar of 10% and 69% for predicting no change", "least_change_taken_as_resolved": "17%"}}}, "caution": "Some of these results are doubtful; see the notes after them.", "density_g_per_cm3": {"mean": 2.486, "standard_error": 0.044, "cells": 6}, "youngs_modulus_gpa": {"mean": 131.509, "standard_error": 6.246, "cells": 6}, "refractive_index": {"mean": 1.698, "standard_error": 0.012, "cells": 4}, "static_dielectric_constant": {"mean": 5.164, "standard_error": 0.142, "cells": 4}, "tauc_gap_ev": {"mean": 5.505, "standard_error": 0.313, "cells": 4}, "mean_coordination": {"mean": 3.72, "standard_error": 0.011, "cells": 6}, "mean_bond_length_angstrom": {"mean": 1.632, "standard_error": 0.002, "cells": 6}, "formation_energy_ev_per_atom": {"mean": -1.887, "standard_error": 0.007, "cells": 6}, "reuss_lower_bound_on_youngs_modulus_gpa": 121.174, "neighbours": {"B": {"N": {"number": 1.919, "median_distance_angstrom": 1.454}, "O": {"number": 0.984, "median_distance_angstrom": 1.366}}, "N": {"B": {"number": 0.7, "median_distance_angstrom": 1.454}, "Si": {"number": 2.241, "median_distance_angstrom": 1.732}}, "O": {"B": {"number": 0.318, "median_distance_angstrom": 1.366}, "Si": {"number": 1.708, "median_distance_angstrom": 1.631}}, "Si": {"N": {"number": 2.153, "median_distance_angstrom": 1.732}, "O": {"number": 1.853, "median_distance_angstrom": 1.631}}}, "spectrum": {"note": "Near and below the gap it includes the defect states that so fast a quench leaves.", "photon_energy_ev": [4.5, 5.0, 5.5, 6.0, 6.5, 7.0, 7.5, 8.0, 8.5], "epsilon_2": [0.029, 0.058, 0.079, 0.186, 0.301, 0.669, 0.998, 1.434, 1.816]}, "notes_on_the_results": {"known_limit": "Over the 6 cells of amorphous Si₇₄B₂₆ oxynitride with 47% N, 6 of the 62 B atoms have only two neighbours. The learned potential's fast quench often leaves such atoms, so boron's coordination here, and the properties that depend on it, needn't be a real glass's.", "remarks": ["HSE06's highest filled and lowest empty levels at Γ, which may be a defect's, lie 5.25, 3.46, 5.07, 4.02 eV apart in the cells. It puts the six levels on each side of the gap 0.95 eV further apart, on average, than r²SCAN does.", "Tauc's line is fitted to the cells' mean r²SCAN spectrum of independent electrons, raised by that much, where α is 30,000 to 200,000 cm⁻¹. α first reaches 10,000 cm⁻¹ at 5.30 eV and 100,000 cm⁻¹ at 6.95 eV.", "The cells' own indices are 1.675, 1.701, 1.685, 1.729, and those cells' mean density is 2.447 g/cm³."]}, "run_times": ["melt and quench on the learned potential PET-MAD-S 1.6 (with VASP's single points, to correct its pressure), 6 runs (98 to 103 atoms): 2,942 to 7,975 s each on 4 vCPUs (AMD EPYC, Intel Xeon).", "r²SCAN+rVV10 relaxation in VASP, 6 runs (98 to 103 atoms): 230 to 514 s each on 16 vCPUs (AMD EPYC).", "r²SCAN response to a field in VASP, 4 runs (98 to 103 atoms): 885 to 1,419 s each on 16 vCPUs (AMD EPYC).", "r²SCAN+rVV10 force constants in VASP, 4 runs (98 to 103 atoms): 356 to 601 s each on 16 vCPUs (AMD EPYC).", "r²SCAN+rVV10 elastic constants in VASP, 6 runs (98 to 103 atoms): 553 to 1,017 s each on 16 vCPUs (AMD EPYC, Intel Xeon).", "HSE06 levels in VASP, 4 runs (98 to 103 atoms): 78 to 145 s each on 16 vCPUs (AMD EPYC, Intel Xeon).", "r²SCAN optical spectrum in VASP, 4 runs (98 to 103 atoms): 316 to 578 s each on 16 vCPUs (AMD EPYC)."]}